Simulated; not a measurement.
{"formula": "NaSi2O4(OH)·H2O", "space_group": "Fdd2", "property": "effective masses", "method": {"name": "r²SCAN without spin–orbit coupling or phonons, as the bare bands' conductivity masses, averaged over each edge's carriers at 300 K", "program": "The DFT code and BoltzTraP2 26.3.1"}, "notes": ["A carrier's mass is the harmonic mean over directions.", "The distance to the next band is the least at one k-point, among the states within 0.1 eV of the edge.", "A density-of-states mass gives the effective density of states at 300 K, and can lie under the conductivity mass where a band isn't parabolic.", "Coordinates of k are in the reciprocal axes of the conventional cell.", "The remaining notes are on the crystal's structure and ground state.", "The gap in r²SCAN is typically 20 to 30% too narrow, by our tests."], "caution": "Some of these results are doubtful; see the notes after them.", "structure": {"cell": {"a": 15.942, "b": 18.212, "c": 7.116}, "sites": [["Na", "16b", 0.1104, 0.0119, 0], ["H", "16b", 0.0038, 0.38, 0.6067], ["H", "16b", 0.0158, 0.3866, 0.389], ["H", "16b", 0.0888, 0.4255, 0.171], ["Si", "16b", 0.0249, 0.1588, 0.5127], ["Si", "16b", 0.1038, 0.2734, 0.7589], ["O", "16b", 0.0086, 0.4153, 0.5056], ["O", "16b", 0.0147, 0.3139, 0.8097], ["O", "16b", 0.0431, 0.3536, 0.1706], ["O", "16b", 0.0785, 0.0862, 0.4553], ["O", "16b", 0.0919, 0.2246, 0.5683], ["O", "16b", 0.1196, 0.4745, 0.1869]], "relaxed_in": "r²SCAN", "starting_structure": "a measured one from the Crystallography Open Database"}, "values": {"electron_mass_mₑ": 0.51, "electron_masses_by_direction_mₑ": {"along a": 0.51, "along c": 0.51, "along b": 0.51}, "electron_density_of_states_mass_mₑ": 0.5, "effective_density_of_conduction_states_at_300_K_per_cm3": 9e+18, "conduction_bottom_at": "Γ", "distance_to_the_next_conduction_band_eV": 1.72, "hole_mass_mₑ": 24, "hole_masses_by_direction_mₑ": {"along b": 17, "along a": 23, "along c": 47}, "hole_density_of_states_mass_mₑ": 19, "effective_density_of_valence_states_at_300_K_per_cm3": 2.1e+21, "valence_top_at": "near k = (0, 0, 0.38)", "distance_to_the_next_valence_band_eV": 0.0}, "ground_state": {"method": "r²SCAN", "program": "dft", "energy_above_hull_meV_per_atom": 0, "magnetic_order": "none"}, "notes_on_the_results": {"on_the_method": {"known_error": "We have no test on bands as narrow as its holes', whose masses depend strongly on the functional, and whose real carriers often hop as small polarons, while in our tests the electrons' masses of 12 semiconductors were 8% off HSE06's."}}, "run_times": {"this_property": ["r²SCAN single point with band energies, 5 runs (48 atoms, 24 k-points): from 34 s (bands at 28 k-points) to 4.2 min (bands at 320 k-points) on 16 vCPUs (AMD EPYC), summing to 10 min.", "r²SCAN single point with band energies (48 atoms, 24 k-points, bands at 1 k-point): 39 s on 4 vCPUs (AMD EPYC).", "BoltzTraP2, band interpolation and Boltzmann transport (48 atoms, 11 bands, 230 irreducible k-points): 4 s on 4 vCPUs (AMD EPYC).", "Together these used 2.7 vCPU-hours."]}}